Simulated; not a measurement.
{"formula": "BaMg2P2", "space_group": "Fddd", "property": "spin–orbit splittings at the band edges", "method": {"name": "r²SCAN with spin–orbit coupling", "program": "dft", "known_error": "In our tests on 11 semiconductors with no atom heavier than tellurium, r²SCAN's split-off energies were typically 5% under the measured ones (in Carrier and Wei, arXiv:cond-mat/0403409), while its gaps are usually too narrow, and its spin splittings have had only one test against measurement (Sakano et al., arXiv:1205.3005)."}, "notes": ["The bands, and so the gap, were made self-consistent with spin–orbit coupling, with no atom moved.", "The crystal has an inversion, which with time reversal keeps every level twofold, so no band's spins are split.", "Coordinates of k are in the reciprocal axes of the conventional cell.", "The remaining notes are on the crystal's structure and ground state.", "The gap in r²SCAN+rVV10 is typically 20 to 30% too narrow, by our tests."], "structure": {"origin_choice": 2, "cell": {"a": 8.371, "b": 10.764, "c": 11.177}, "sites": [["Ba", "8a", 0.125, 0.125, 0.125], ["Mg", "16g", 0.125, 0.125, 0.4933], ["P", "16f", 0.125, 0.4247, 0.125]], "relaxed_in": "r²SCAN+rVV10", "starting_structure": "a calculated one from the Alexandria database"}, "values": {"r²SCAN_gap_without_the_coupling_eV": 1.3, "r²SCAN_gap_with_the_coupling_eV": 1.3, "valence_top_at": "near k = (0, 0.44, 0)", "conduction_bottom_at": "Γ", "valence_spin_splitting_meV": 0, "valence_spin_splitting_coefficient_α_eV_Å": 0, "conduction_spin_splitting_meV": 0, "conduction_spin_splitting_coefficient_α_eV_Å": 0}, "ground_state": {"method": "r²SCAN+rVV10", "program": "dft", "energy_above_hull_meV_per_atom": 57, "magnetic_order": "none"}, "notes_on_the_results": {"notes": ["Without the coupling, neither edge is a threefold level that lies clear of the other bands, so no split-off energy is given.", "The remaining notes are on the crystal's structure and ground state.", "The crystal lies 57 meV per atom above another structure of this formula, one from the Materials Project in space group P-3m1."]}, "run_times": {"this_property": ["r²SCAN single point, 2 runs (10 atoms): 6 s (36 k-points) and 8 s (192 k-points) on 4 vCPUs (AMD EPYC).", "r²SCAN single point with band energies, 2 runs (10 atoms, 36 k-points): 5 s (bands at 11 k-points) and 9 s (bands at 47 k-points) on 4 vCPUs (AMD EPYC).", "r²SCAN+SOC single point with band energies (10 atoms, 36 k-points, with a search for the band edges over many further k-points): 8 s on 16 vCPUs (AMD EPYC).", "Together these used 4.0 vCPU-minutes."]}}